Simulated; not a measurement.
{"formula": "RbNpSeS", "space_group": "R3m", "property": "refractive index and optical absorption", "method": {"name": "r²SCAN+rVV10 by independent particles, moved to HSE06's gap, without excitons, local fields, phonons or spin–orbit coupling", "program": "dft", "known_error": "In our test on PbTe, whose gap spin–orbit coupling nearly closes, this method falsely made it a solar cell of 28% efficiency."}, "notes": ["Spin–orbit coupling, which is left out, splits a partly filled f shell, and may change the gap and this spectrum markedly.", "The onsets share the error of HSE06's gap. We have no test on such magnets, and in our tests on four magnetic dioxides of actinides HSE06 missed the measured gap by 0.3 eV on average.", "The remaining notes are on the crystal's structure and ground state.", "A partly filled 5f shell has several states in r²SCAN, and a calculation can end in one that is up to 0.1 eV per atom above the lowest, with another gap and another ranking of the magnetic orders.", "The ground state's moments on neptunium are the spins alone, without the orbital moments that spin–orbit coupling brings. The real moments on neptunium, and their order, may be quite different, or they may vanish.", "r²SCAN puts the filled 5f levels of neptunium too high and the empty ones too low, so the real gap may be much wider than r²SCAN's.", "The ground state's two gaps alone don't show whether spin–orbit coupling has inverted the bands.", "With spin–orbit coupling a gap in r²SCAN+rVV10 is usually too narrow, unless the bands are inverted, so it needn't be nearer the real one than the gap without.", "r²SCAN+rVV10 can choose the wrong magnetic order, or give one to a crystal that really has none."], "caution": "Some of these results are doubtful; see the notes after them.", "structure": {"cell": {"a": 4.221, "c": 23.664}, "sites": [["Rb", "3a", 0, 0, 0], ["Np", "3a", 0, 0, 0.1741], ["Se", "3a", 0, 0, 0.7702], ["S", "3a", 0, 0, 0.5696]], "relaxed_in": "r²SCAN+rVV10", "starting_structure": "a calculated one from the Alexandria database"}, "values": {"refractive_index_at_long_wavelengths": 2.41, "electronic_permittivity": 5.8, "refractive_index_at_589_nm": 2.76, "refractive_index_at_589_nm_by_polarisation": {"across c": 2.99, "along c": 2.35}, "birefringence_at_long_wavelengths": 0.374, "birefringence_at_589_nm": 0.785, "abbe_number": null, "onset_of_direct_absorption_at_1_per_μm_eV": 1.66, "onset_above_band_gap_eV": 0.11, "onset_of_direct_absorption_at_10_per_μm_eV": 1.9, "direct_absorption_at_589_nm_per_μm": 19, "efficiency_of_an_ideal_solar_cell_0.5_μm_thick_by_direct_absorption_percent": 27.7}, "ground_state": {"method": "r²SCAN+rVV10", "program": "dft", "energy_above_hull_meV_per_atom": 21, "magnetic_order": "ferromagnetic", "kind_of_order_is_decided_in_this_method": false}, "notes_on_the_results": {"notes": ["Spin–orbit coupling takes much of r²SCAN+rVV10's gap, so this spectrum, which lacks it, may be far from the real one.", "Every transition is moved up by 0.84 eV, which makes the least direct gap 1.55 eV, as in HSE06. That is also its band gap. The calculated cell, of 16 atoms, is nearly 4 copies of a smaller one, whose bands it folds together, so the least direct gap here may be an indirect gap of that smaller cell.", "The transition across r²SCAN+rVV10's least direct gap is weak: its Kane energy 2|p|²/m is 0.04 eV, as a mean over polarisations (0.07 across c and 0.00 along c). The first transition at that point whose mean Kane energy is 1 eV or more lies 1.25 eV higher.", "Some polarisation reaches 1 per μm at 1.64 eV, and at 2.05 eV all of them do, a spread of 0.42 eV. By axis, it is first reached at 1.65 eV across c and 2.04 eV along c.", "Up to 9 eV, the mean ε₂, smoothed by 0.1 eV, has 5 peaks, of which the lowest in energy and the most prominent are 4.5 at 2.1 eV, 4.6 at 4.7 eV, 5.4 at 5.3 eV and 7.1 at 8.1 eV.", "Light of 589 nm lies above the direct gap, so the index there is the real part of a complex one, which we haven't tested and which can change fast with the wavelength. The mean index doesn't rise from 656 nm to 486, where it is 2.95 and 2.25, so it has no Abbe number.", "Sunlight (AM1.5G) offers 27.4 mA/cm² above the band gap of 1.55 eV, of which a film 500 nm thick on a mirror, with no reflection at its front, absorbs 24.2. With only the radiative loss of a perfect absorber with that gap, a film's efficiency would be 27.7%. That is as uncertain as the absorption near the edge.", "The shift exceeds the gap that it corrects, so the strength of the absorption near the edge is uncertain. Where that absorption is strong, the index is uncertain too, even at long wavelengths. In a magnet one shift for all transitions is crude, and those within an ion's own shell, which colour many such crystals, are missing. Its magnetic order, with its orbitals, has less symmetry than the given structure, and so adds to any difference between polarisations. Domains, or warmth, would average that part out. With Np, spin–orbit coupling could lower the edge by anything from almost nothing to about 1.2 eV, and no value from this spectrum is corrected for that. If p, d or f levels of Np form a band edge, spin–orbit coupling mixes them, which can brighten a weak or forbidden transition, though not one that parity forbids, and can shrink the spread between polarisations. r²SCAN+rVV10 misplaces the f levels of Np, so the transitions from or to them are unreliable.", "The order of its spins splits polarisations that the given structure makes alike, so the spread of the onsets is unsure, and the birefringence may owe something to that order.", "The remaining notes are on the crystal's structure and ground state.", "The magnetic order is undecided, since an order that lay near or below parallel spins in rougher runs has no final run on this structure.", "The gap depends on the magnetic order: on the k-points of the final runs in r²SCAN+rVV10, an order with opposed spins at +17.2 meV per Np has a gap about 0.5 eV wider than the given order's."]}, "run_times": {"this_property": ["HSE06 single point with band energies (16 atoms, 20 k-points, bands at 6 k-points, spin-polarised): 58 min on 16 vCPUs (Intel Xeon).", "HSE06 single point with band energies (16 atoms, 20 k-points, bands at 6 k-points, spin-polarised): 77 min on 32 vCPUs (Intel Xeon).", "PBEsol+U single point, 2 runs (16 atoms, 6 k-points, spin-polarised): 55 to 96 s each on 4 vCPUs (Intel Xeon).", "PBEsol+U search for the lowest filling of the orbitals (16 atoms, 6 k-points, spin-polarised, light settings): 1.8 min on 4 vCPUs (Intel Xeon).", "r²SCAN+rVV10 single point with independent-particle optics, with its SCF unconverged (16 atoms, 90 k-points, 133 empty bands, spin-polarised): 19 min on 16 vCPUs (Intel Xeon).", "r²SCAN+rVV10 single point with independent-particle optics (16 atoms, 90 k-points, 133 empty bands, k·p interpolation between the k-points, spin-polarised): 27 min on 32 vCPUs (Intel Xeon).", "r²SCAN+rVV10 single point with independent-particle optics (16 atoms, 90 k-points, 1 k-point for the optics, 74 empty bands, spin-polarised): 31 min on 16 vCPUs (Intel Xeon).", "Together these used 85 vCPU-hours."]}}